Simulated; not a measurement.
{"formula": "TbSeI", "space_group": "Pmmn", "property": "relaxed structure and formation energy", "method": {"name": "r²SCAN+rVV10", "program": "our DFT code", "known_error": "On layered crystals in our tests, it missed measured formation enthalpies by 0.08 eV per atom and volumes by 1.9% on average. Its competing phases and elements may have used any of our builds. Put on one zero, their energies agreed within 0.13 meV per atom in nine of ten, but about one magnetic run in fifty ended in another state."}, "notes": ["A learned potential took the relaxation's first steps, and DFT finished it. No distortion of lower symmetry was looked for, except any that an order of spins or orbitals brings, so the crystal may be unstable against one.", "The values with spin–orbit coupling rest on a further run, with no atom moved. All the others leave it out. In our tests on six compounds, our DFT code and VASP differed by 0.01 eV per atom on average in the coupling's effect on the formation energy.", "The hull is built from a list of measured and predicted phases of these elements, in the same method. Most of those were relaxed by a learned potential and then loosely by DFT, which in a few left the potential's cell as it was.", "Our list of phases has no other structure of this formula, so none was compared.", "Tb is calculated as trivalent, with its 4f electrons held in the core, so their moment and levels are left out. Its PAW file is pslibrary's, regenerated with an added f projector that was set by agreement with VASP.", "Holding 4f in the core leaves false steps in formation energy from one lanthanide to the next. The energy above the hull mostly cancels these steps. A frozen 4f shell overstates the lanthanides' contraction. In our r²SCAN tests against measured cells, insulators' volumes were typically 2% too large with Pr or Nd and 1 to 2% too small with Dy to Tm, against 0.5% too large with Y, La or Lu.", "The gap in r²SCAN+rVV10 is usually too narrow, but the 4f levels that are left out, above all Pr's and Tb's, can really lie inside a wide gap, and make the real one narrower still.", "With spin–orbit coupling a gap in r²SCAN+rVV10 is usually too narrow, so it needn't be nearer the real one than the gap without.", "Its values with spin–orbit coupling are our DFT code's without it, plus the changes that VASP finds in r²SCAN, since our DFT code can't add it with our PAW files that hold 4f electrons in the core."], "values": {"formation_energy_eV_per_atom": -1.95, "energy_above_hull_meV_per_atom": 0, "band_gap_eV": 2.5, "gap_is_direct": false, "least_direct_gap_eV": 2.52, "density_g_per_cm3": 5.73, "volume_Å3_per_atom": 35.25, "magnetic_order_without_4f_moments": "none", "formation_energy_with_spin_orbit_eV_per_atom": -1.935, "band_gap_with_spin_orbit_eV": 2.29, "least_direct_gap_with_spin_orbit_eV": 2.29, "dimensions_of_bonding": 2, "is_polar": false, "nearest_neighbours_Å": {"Tb–Se": 2.84, "Tb–I": 3.04}, "neighbours": {"Tb": "4 Se (2 at 2.84 and 2 at 2.87 Å) and 2 I at 3.04 Å [TbSe₄I₂ octahedron, angles 86 to 95°]", "Se": "4 Tb (2 at 2.84 and 2 at 2.87 Å)", "I": "2 Tb at 3.04 Å (88° apart)"}, "lowest_mixture_of_other_formulas": [{"formula": "Tb2Se3", "space_group": "Pnma", "share_of_atoms": 0.556, "formation_energy_eV_per_atom": -2.213, "structure_is_from": "the Materials Project"}, {"formula": "TbI3", "space_group": "R-3", "share_of_atoms": 0.444, "formation_energy_eV_per_atom": -1.622, "structure_is_by_analogy": true}], "energy_above_that_mixture_meV_per_atom": 0}, "structure": {"origin_choice": 2, "cell": {"a": 4.235, "b": 5.643, "c": 8.85}, "sites": [["Tb", "2a", 0.25, 0.25, 0.1272], ["Se", "2b", 0.25, 0.75, 0.091], ["I", "2b", 0.25, 0.75, 0.6268]], "relaxed_in": "r²SCAN+rVV10", "before_relaxation": {"source": "a calculated one, made by putting other elements into a structure from the Materials Project or the Crystallography Open Database and relaxing it with the learned potential PET-OMat", "space_group": "Pmmn", "origin_choice": 2, "cell": {"a": 4.271, "b": 5.674, "c": 9.931}, "sites": [["Tb", "2a", 0.25, 0.25, 0.117], ["Se", "2b", 0.25, 0.75, 0.0782], ["I", "2b", 0.25, 0.75, 0.6617]]}}, "notes_on_the_results": {"notes": ["Through its 4 Se and 2 I, Tb shares edges with 6 Tb, and corners with 2 Tb (Tb–Se–Tb 167°).", "The strongest bonds, judged by their lengths, form layers, and the shortest contact between those is I–I at 4.18 Å.", "The formation energy is relative to hcp Tb (taken without spin, though weak 5d moments would lower that metal by about 20 meV per atom in r²SCAN with 4f frozen), trigonal Se and solid I₂.", "No moments survive from a start with parallel spins.", "The band gap is indirect, from a point near k = (0, 0.33, 0.5) to Γ. The least direct gap lies at Γ. Here k is in the reciprocal axes of the conventional cell.", "In VASP's r²SCAN, the gap with spin–orbit coupling is 2.34 eV, against 2.55 eV without it. Its band edges weren't searched for again with spin–orbit coupling, so its gap with that may be too wide."]}, "run_times": {"relaxation_and_ground_state": ["The learned potential PET-OMat, first guess at the structure, which DFT may not use (6 atoms): 8 s on 4 vCPUs (AMD EPYC).", "Our DFT code, r²SCAN+rVV10 single point (6 atoms, 40 k-points, spin-polarised): 13 s on 4 vCPUs (Intel Xeon).", "Our DFT code, r²SCAN+rVV10 relaxation, 2 runs (6 atoms): 18 s (40 k-points, 7 steps) and 22 s (48 k-points, 5 steps) on 4 vCPUs (Intel Xeon).", "Our DFT code, r²SCAN+rVV10 relaxation (6 atoms, 180 k-points, 2 steps): 14 s on 16 vCPUs (Intel Xeon).", "Our DFT code, r²SCAN+rVV10 single point with band energies, 3 runs (6 atoms, 48 k-points): from 17 s (bands at 16 k-points) to 25 s (bands at 7 k-points) on 4 vCPUs (Intel Xeon), summing to 65 s."]}}